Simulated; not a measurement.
{"step": "Ni(tmeda)Cl2* + SiI3* → Ni(tmeda)Cl* + SiClI3*", "abbreviations": {"tmeda": "tetramethylethylenediamine, C6H16N2"}, "face": "NiSi(111)", "about": "Part of a network of reactions for the thermal atomic layer deposition of NiSi on itself. The slab was cut from the crystal at rev-vdW-DF2's lattice (a = 5.156, b = 3.364, c = 5.600 Å), and is 8.2 Å thick, with its lowest 57% of atoms held and Ni and Si outermost. In rev-vdW-DF2 it had the lowest surface energy, by only 1 to 3%, of 39 endings of 9 low-index faces that aren't polar, each in its smallest cell, at chemical potentials midway between those of the film's equilibria with its two neighbouring solids. In rev-vdW-DF2's tests of this slab with Cl, CO and an adatom, a finer k-mesh than the energies' moved an energy of adsorption by up to 0.01 eV (0.8%), a wider cell (where the site was the same) by 0.009 eV (0.7%), and more held layers by 0.03 eV (2.3%), where the percentages are of those energies' mean size.", "method": "Plane-wave PAW DFT in our DFT code. rev-vdW-DF2 made the structures and vibrations, from starts that learned potentials proposed, and r²SCAN+rVV10, optB88-vdW and RPBE are single points on those structures. optB88-vdW is close kin to rev-vdW-DF2, so their agreement shows little, and RPBE has no dispersion, so it binds large fragments too weakly. A star marks what is adsorbed. Each fragment is alone in its cell on a clean face, where a film that grows is crowded and rough. Energies are electronic, with no zero-point energy unless they say so. The slab is Ni56Si64, with its lowest 68 atoms held, in a cell of 1.54 nm² by 27.5 Å, with a dipole correction. Its k-mesh is 2×2 shifted for structures and 3×3 shifted for energies, which are extrapolated from a Gaussian smearing of 0.2 eV. Each energy had a search for lower electronic states. rev-vdW-DF2's also tested for a magnet, and the other methods have spin only where it found one. Wavenumbers are with the slab held still, so by the reduced mass the stretch of a bond to one of its atoms is too low, by up to about half where that atom is much the lighter. Reactants and products are each at their lowest found, and apart, from runs that aren't among those timed here. For a metal complex that any cycle doses, a whole silane, H2, O2, O3 and N2O, that is only among the forms in which it lands from the gas. Atoms count as bonded within 1.22 times the sum of their covalent radii plus 0.1 Å, and hollows of different stacking aren't told apart.", "search": "The learned potential PET-MAD began 36 scans and 80 guesses with the bonds half made, and refined the lowest. Another learned potential climbed from 32 copies of the lowest tops. DFT tried 2 of the lowest paths, and a lower one may exist. Moves between sites and conformers are taken to be faster than the step. One calculator jumped between all these structures, which is the likely cause of any warning on its trajectory's energy.", "known_errors": ["Against 15 barriers of small molecules on Ru, Rh, Ir and NiAl, derived from measurements (three are those of functionals that match molecular beams, one of them RPBE), the mean absolute error was 0.41 eV (46% of the mean size) in rev-vdW-DF2, 0.50 (55%) in r²SCAN+rVV10, 0.35 (39%) in optB88-vdW and 0.16 (18%) in RPBE. On average rev-vdW-DF2 put the 7 from the gas 0.56 eV (77%) too low, the 5 splittings on the surface 0.29 eV (31%) too low and the 3 recombinations 0.28 eV (22%) too high. In rev-vdW-DF2, 29 differences between them of over 0.2 eV (0.87 on average) were 58% off, and 86% had the right sign. So rev-vdW-DF2 missed our pass mark (0.2 eV and 25%, with differences under 50% off and 85% right in sign). RPBE met it. Trends between faces are barely tested. No measured case had a halogen, a precursor or a large ligand, or was on Mo or a silicide.", "In all 26 whole reactions that were checked against tabulated enthalpies (of metal halides, carbonyls and RuO₄), all four methods put the way from the gaseous precursor to the film too far uphill, by a mean 1.6 to 1.9 eV a molecule (47% to 57% of the mean size). Their spread doesn't show this error, and how it's shared among the steps is unknown.", "A random 162 steps were searched again on PET-MAD alone, about three times as hard and from another seed. In rev-vdW-DF2 its top was over 0.1 eV lower (about 14% of a typical barrier) in 24, and that much higher in 11. Only 10 of the lower ones were converged saddles that lead to the products, and those were at most 0.5 eV lower.", "As a test of the program alone, VASP made r²SCAN+rVV10 single points on the same structures for 1099 steps of smaller fragments without spin. Its barriers differed from our DFT code's by a mean 0.004 eV (0.6% of their mean size), and by at most 0.03."], "outcome": "On the lowest proposed path DFT couldn't converge this step's saddle, so the barrier is only an estimate, which may be too high or too low. The top is no stationary point: DFT relaxed it with its reacting coordinates held where PET-MAD's path was highest, and with springs on any other bond within the adsorbate that was about to part. Its distances from the slab were held too, as a first relaxation slid away from that point or was otherwise unsound. ", "reaction_energy_eV": {"rev-vdW-DF2": -0.59, "r²SCAN+rVV10": -0.37, "optB88-vdW": -0.47, "RPBE": -0.57, "range": "0.22 eV, 44% of their mean size (0.22 eV without RPBE)", "signs": "agree"}, "in_rev-vdW-DF2": {"apart": {"Ni(tmeda)Cl2*": "Ni to 1 Si; Cl to 1 Si (×2)", "SiI3*": "Si to 1 Ni; I to 1 Si", "Ni(tmeda)Cl*": "Ni to 2 Ni and 3 Si; N to 1 Si; Cl to 1 Si", "SiClI3*": "I to 1 Si"}, "at_the_top": {"bonds_to_the_slab_Å": {"Cl26–Si(s)": [2.21], "Cl27–Si(s)": [2.32], "Si29–Si(s)": [2.38], "I30–Si(s)": [2.82]}, "own_bonds_Å": {"Ni1–N6": 2.04, "C2–N6": 1.48, "N6–C7": 1.49, "N6–C11": 1.49, "C11–C14": 1.51, "Ni1–N17": 2.04, "C14–N17": 1.49, "N17–C18": 1.49, "N17–C22": 1.48, "Ni1–Cl26": 2.24, "Ni1–Cl27": 2.27, "I28–Si29": 2.53, "Si29–I30": 2.63, "Si29–I31": 2.5}, "bader_charge_e": -0.86, "bader_charges_e": {"Ni1": 0.64, "C2": 0.28, "N6": -0.93, "C7": 0.29, "C11": 0.31, "C14": 0.3, "N17": -0.92, "C18": 0.29, "C22": 0.27, "Cl26": -0.68, "Cl27": -0.64, "I28": -0.44, "Si29": 0.81, "I30": -0.35, "I31": -0.43}, "work_function_eV": {"clean": 4.92, "with_it": 3.6}, "moment_of_the_cell_μB": 0.75, "largest_move_of_a_slab_atom_Å": 0.25, "wavenumbers_cm-1": "17 25 28 40 42 45 46 51 62 64 70 72 79 82 103 107 145 165 167 170 185 189 218 225 242 248 268 270 276 283 290 295 298 316 347 380 395 433 443 466 481 584 754 782 922 931 975 983 994 1027 1040 1074 1076 1102 1142 1166 1188 1220 1223 1263 1266 1333 1366 1383 1386 1407 1415 1418 1420 1426 1434 1442 1443 1445 1446 1455 1460 2885 2903 2904 2906 2909 2920 2968 2994 2995 2996 3006 3013 3040 3040 3051 3058"}}, "notes": ["SiClI3* is taken as it lands from the gas, with no full bond from its Si to the slab. A form with one may be much lower, and may be the one in which it lands on another face.", "Whatever has over nine atoms other than H is in a wider cell than the rest. Each energy is taken against its own cell's clean slab."], "run_times": ["a search for a fragment's poses with the learned potential PET-MAD (147 atoms): 1,884 s on 16 vCPUs (AMD EPYC).", "a search for a step's saddles with the learned potential PET-MAD (151 atoms): 4,543 s on 16 vCPUs (Intel Xeon).", "rev-vdW-DF2 search for a saddle and its ends in our DFT code, with the learned potential PET-MAD choosing the steps (151 atoms): 3,503 s on 16 vCPUs (AMD EPYC).", "rev-vdW-DF2 relaxation of a slab in our DFT code (120 atoms): 55 s on 16 vCPUs (AMD EPYC).", "rev-vdW-DF2 single point on a slab in our DFT code, with a search for lower electronic states, 2 runs (120 atoms): 36 to 471 s each on 16 vCPUs (AMD EPYC).", "r²SCAN+rVV10 single point on a slab in our DFT code, with a search for lower electronic states (120 atoms): 214 s on 16 vCPUs (AMD EPYC).", "optB88-vdW single point on a slab in our DFT code, with a search for lower electronic states (120 atoms): 69 s on 16 vCPUs (AMD EPYC).", "RPBE single point on a slab in our DFT code, with a search for lower electronic states (120 atoms): 54 s on 16 vCPUs (AMD EPYC).", "searches for saddles and their ends with a learned potential, and not DFT (151 atoms): 13 s on one shared H100.", "rev-vdW-DF2 relaxation of a held top in our DFT code, with the learned potential PET-MAD choosing the steps (151 atoms): 258 s on 16 vCPUs (AMD EPYC).", "rev-vdW-DF2 single point on a slab in our DFT code, with a search for lower electronic states (151 atoms): 400 s on 32 vCPUs (AMD EPYC).", "r²SCAN+rVV10 single point on a slab in our DFT code, with a search for lower electronic states (151 atoms): 704 s on 32 vCPUs (Intel Xeon).", "optB88-vdW single point on a slab in our DFT code, with a search for lower electronic states (151 atoms): 439 s on 32 vCPUs (Intel Xeon).", "RPBE single point on a slab in our DFT code, with a search for lower electronic states (151 atoms): 338 s on 32 vCPUs (AMD EPYC).", "rev-vdW-DF2 force constants of an adsorbate by finite differences in our DFT code, 6 runs (151 atoms): 1,522 to 2,101 s each on 16 vCPUs (AMD EPYC, Intel Xeon)."]}